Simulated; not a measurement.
{"formula": "MoTe2", "space_group": "R3m", "property": "point defect", "of": {"defect": "Nb on Mo's site"}, "method": {"name": "HSE06 supercell at one k-point, with the atoms held where r²SCAN+rVV10 left them after a search in PBEsol, and corrected for its size", "program": "VASP 6.6.1, with our DFT code for the band gap and the permittivities, and pydefect 0.10.1 for the correction", "known_error": "Only two deep acceptors' levels were checked, which were 0.06 and 0.13 eV deeper than measured."}, "notes": ["Charges from +1 to −1 were calculated, in a supercell of 48 atoms whose images lie 10.8 Å apart. There, at one mean-value k-point, away from Γ, VASP relaxed seven defect structures with PBEsol, and then, with r²SCAN+rVV10, the best at each charge that the defect held. A relaxation stops, often at its first step in the second functional, once it is predicted to gain under 4 meV more in the first or 8 meV in the second, and that gain is counted. One that runs out of steps may have up to 50 meV left. The size correction (after Kumagai and Oba) uses a static permittivity of 9 to 20 by axis.", "Where Nb has a partly filled d or f shell, its levels are less sure, since its structures and spins are r²SCAN's, and a hybrid too can misplace such a shell.", "Only the nearest neighbours are listed, so longer bonds may be left out.", "The remaining notes are on the crystal's structure and ground state.", "Without spin–orbit coupling, a narrow gap in r²SCAN+rVV10 of a compound of Sb, Te, Hg or Tl can be too wide as well as too narrow."], "caution": "Some of these results are doubtful; see the notes after them.", "structure": {"cell": {"a": 3.546, "c": 21.336}, "sites": [["Mo", "3a", 0, 0, 0], ["Te", "3a", 0, 0, 0.2494], ["Te", "3a", 0, 0, 0.4174]], "relaxed_in": "r²SCAN+rVV10", "starting_structure": "a calculated one from the Alexandria database"}, "values": {"host_band_gap_eV": 1.25, "stable_charges": [0, -1], "transition_levels": [{"charges": "0/-1", "above_valence_band_eV": null, "below_conduction_band_eV": null}]}, "ground_state": {"method": "r²SCAN+rVV10", "program": "our DFT code", "energy_above_hull_meV_per_atom": 0, "magnetic_order": "none"}, "notes_on_the_results": {"notes": ["VASP then ran HSE06 on three of the defect's structures and on the perfect cell, with the atoms held. Those are the states that were stable in r²SCAN or might become so, and the hybrid hasn't tested any other charge. The valence-band top is the perfect cell's highest level, moved by r²SCAN's step from its k-point to the true top, and the gap of 1.2 eV is HSE06's by our DFT code. These values leave out spin–orbit coupling, which narrows the ground state's gap by 0.02 eV.", "A carrier is widely spread in the hybrid. In so small a cell its exchange with itself and the size correction then make its level too deep, so that isn't settled. In our tests such acceptors came out 0.15 to 0.35 eV deeper than measured.", "As the Fermi level rises through the gap, the defect's charge goes from 0 to −1. (0/−1) isn't settled, and came out 0.14 eV above the valence-band top and 1.11 eV below the conduction-band bottom. No positive state was found to be stable in the gap (though the crossing (+1/0) lies only 0.22 eV inside the valence band).", "Counting from the valence-band top, the study from r²SCAN+rVV10's energies, in the same gap, has (0/−1) shallow, about 0.078 eV from the valence-band top by a hydrogen-like model.", "At a charge of 0, with one unpaired electron and 47% of the atoms' spin on two Mo, it has 6 Te at 2.77 Å, where Mo had 6 Te at 2.72 Å. At a charge of −1, it has 6 Te at 2.77 Å, where Mo had 6 Te at 2.72 Å.", "At a charge of 0 a carrier has a wide orbital, which in so small a cell gains up to 0.11 eV too much by exchange with itself, so it may be bound that much less."]}, "run_times": {"this_property": ["Our DFT code, r²SCAN single point, 2 runs (3 atoms): 6 s (196 k-points) and 7 s (578 k-points) on 4 vCPUs (AMD EPYC).", "Our DFT code, r²SCAN single point with band energies, 3 runs (3 atoms): from 7 s (196 k-points, bands at 95 k-points) to 7 s (256 k-points, bands at 4 k-points) on 4 vCPUs (AMD EPYC), summing to 21 s.", "Our DFT code, HSE06 single point with band energies (3 atoms, 256 k-points, bands at 4 k-points): 49 s on 16 vCPUs (AMD EPYC).", "Our DFT code, r²SCAN DFPT Γ-point phonons, permittivity and Born charges with their ground state (3 atoms, 338 k-points, further k-points of its own for the field's response): 42 s on 4 vCPUs (AMD EPYC).", "pydefect, finite-size charge corrections, 9 runs: 2 to 3 s each on 4 vCPUs, summing to 22 s.", "Its runs, timed or not, include those on the perfect crystal, and the semilocal search for the defect's structures."]}}